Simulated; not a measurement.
{"formula": "BaSb2Xe5F22", "space_group": "Fmmm", "property": "Seebeck coefficient against doping and temperature", "of": {"carriers": "electrons"}, "method": {"name": "Boltzmann equation at a constant relaxation time, on r²SCAN's bands with spin–orbit coupling", "program": "The DFT code and BoltzTraP2 26.3.1", "known_error": "In our only tests with gaps over 1 eV in r²SCAN, on three oxides and TiCoSb, whose gaps reach 2.2 eV, it fell short of all 14 measured coefficients, typically by a third."}, "notes": ["BoltzTraP2 interpolated the bands from 48 k-points that symmetry leaves distinct, and misses further points near the edges by about 1 meV.", "Each mass is that of one parabolic band with as many electrons and the same conductivity or Seebeck coefficient.", "The values without an axis are for grains of all orientations side by side.", "While one sign of carrier conducts, the coefficient depends on how the relaxation time changes with energy, and not on its length. The second set of values has scattering in proportion to the density of states, which in doped crystals missed measurements by more, nearly always falling short, and sometimes had the wrong sign.", "The highest power factor is sought among the dopings of 10¹⁷ to 10²¹ per cm³ that give the coefficient the carriers' own sign, and leave the Fermi level within 0.5 eV of the gap.", "Doping only moves the Fermi level in the static crystal's bands, which is crude at 10²¹ per cm³. Phonon drag and polarons are left out, and whether the crystal can be so doped or so heated isn't calculated.", "The remaining notes are on the crystal's structure and ground state.", "The gap of a halide in r²SCAN is typically 25 to 35% too narrow, by our tests."], "structure": {"cell": {"a": 12.271, "b": 13.779, "c": 13.706}, "sites": [["Ba", "4a", 0, 0, 0], ["Sb", "8d", 0.25, 0, 0.25], ["Xe", "4b", 0, 0, 0.5], ["Xe", "8c", 0, 0.25, 0.25], ["Xe", "8e", 0.25, 0.25, 0], ["F", "8h", 0, 0.3544, 0], ["F", "16m", 0, 0.1787, 0.1215], ["F", "16n", 0.1227, 0, 0.1704], ["F", "16o", 0.1838, 0.1162, 0], ["F", "32p", 0.1857, 0.0971, 0.3284]], "relaxed_in": "r²SCAN", "starting_structure": "a measured one from the Crystallography Open Database"}, "values": {"net_doping_per_cm3": [1e+18, 1e+19, 1e+20, 1e+21], "seebeck_coefficient_microvolt_per_K": {"300 K": [-535, -339, -158, -26], "600 K": [-624, -427, -233, -54], "900 K": [-671, -473, -276, -85]}, "seebeck_coefficient_with_scattering_by_density_of_states_microvolt_per_K": {"300 K": [-470, -275, -98, 35], "600 K": [-562, -364, -170, 7], "900 K": [-616, -418, -221, -29]}, "seebeck_coefficient_by_axis_microvolt_per_K": {"a": {"300 K": [-529, -332, -149, -6], "600 K": [-612, -414, -220, -39], "900 K": [-661, -463, -266, -79]}, "b": {"300 K": [-531, -335, -153, -29], "600 K": [-621, -423, -229, -54], "900 K": [-668, -470, -273, -83]}, "c": {"300 K": [-543, -347, -168, -31], "600 K": [-634, -436, -242, -59], "900 K": [-678, -480, -282, -89]}}, "conductivity_over_relaxation_time_1e18_per_ohm_m_s": {"300 K": [0.018, 0.17, 1.6, 8.1], "600 K": [0.012, 0.11, 1.1, 5.8], "900 K": [0.0072, 0.072, 0.68, 4.3]}, "conductivity_over_relaxation_time_by_axis_1e18_per_ohm_m_s": {"a": {"300 K": [0.012, 0.12, 1.1, 4.2], "600 K": [0.0072, 0.071, 0.65, 3.1], "900 K": [0.0043, 0.043, 0.4, 2.3]}, "b": {"300 K": [0.02, 0.2, 1.8, 8.5], "600 K": [0.013, 0.13, 1.2, 6.3], "900 K": [0.008, 0.079, 0.75, 4.6]}, "c": {"300 K": [0.02, 0.2, 1.9, 11], "600 K": [0.014, 0.14, 1.4, 8.1], "900 K": [0.0094, 0.094, 0.9, 5.9]}}, "fermi_level_above_the_conduction_band_bottom_eV": {"300 K": [-0.1, -0.04, 0.04, 0.17], "600 K": [-0.27, -0.15, -0.02, 0.15], "900 K": [-0.46, -0.29, -0.1, 0.11]}, "conductivity_mass_in_electron_masses": {"300 K": [1.6, 1.6, 1.8, 3.5], "600 K": [2.4, 2.5, 2.7, 4.8], "900 K": [3.9, 3.9, 4.1, 6.6]}, "seebeck_mass_in_electron_masses": {"300 K": [1.4, 1.4, 1.4, 0.86], "600 K": [1.4, 1.4, 1.4, 0.91], "900 K": [1.3, 1.3, 1.3, 0.99]}, "highest_power_factor_over_relaxation_time_1e10_W_per_m_K2_s": {"300 K": 4.0, "600 K": 6.2, "900 K": 6.2}, "doping_at_that_power_factor_per_cm3": {"300 K": 1e+20, "600 K": 2e+20, "900 K": 3e+20}, "seebeck_coefficient_at_that_power_factor_microvolt_per_K": {"300 K": -150, "600 K": -183, "900 K": -195}, "gap_of_these_bands_eV": 3.32}, "ground_state": {"method": "r²SCAN", "program": "dft", "energy_above_hull_meV_per_atom": 0, "magnetic_order": "none"}, "notes_on_the_results": {"notes": ["The bands have a gap of 3.32 eV, against a gap of 3.42 eV without spin–orbit coupling.", "Within 0.3 eV of their bottom, the conduction bands have minima at the zone-boundary point k = (0, 1, 0) (one valley). Here k is in the reciprocal axes of the conventional cell. Valleys with a barrier of under 15 meV between them count as one."]}, "run_times": {"this_property": ["r²SCAN+SOC single point with band energies, 2 runs (30 atoms, 16 k-points): 40 s (bands at 18 k-points) and 2.0 min (bands at 70 k-points) on 16 vCPUs (Intel Xeon).", "BoltzTraP2, band interpolation and Boltzmann transport (30 atoms, 15 bands, 48 irreducible k-points): 5 s on 4 vCPUs (AMD EPYC).", "BoltzTraP2, band interpolation and search for valleys (30 atoms, 15 bands, 48 irreducible k-points): 2 s on 4 vCPUs (AMD EPYC).", "Together these used 44 vCPU-minutes."]}}